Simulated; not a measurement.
{"formula": "UPdGa5", "space_group": "P4/mmm", "property": "magnetic ground state among collinear orders", "method": {"name": "r²SCAN", "program": "dft", "known_error": "On compounds of Ce, Yb and the actinides in our tests, it told rightly whether a magnet has a net moment or is an antiferromagnet in 29 of 41, and gave moments to 30 of 43 that have no magnetic order."}, "notes": ["The moments are spins alone, and a site's is that within a sphere whose radius is about 0.4 of its atom's shortest bond.", "The values with spin–orbit coupling rest on a further run, with no atom moved and the spins started along c. All the others leave it out.", "A partly filled 5f shell has several states in r²SCAN, and a calculation can end in one that is up to 0.1 eV per atom above the lowest, with another gap and another ranking of the magnetic orders. In our tests, r²SCAN's volumes for metals with moments on uranium ran from 4% too small to 7% too large.", "The moments on uranium are the spins alone, without the orbital moment, which opposes the spin and is usually as large or larger. The real moments on uranium, and their order, may be quite different, and in many such metals they vanish.", "The fillings of the 5f orbitals in these states weren't compared, so some of the difference between them may not be a coupling of the spins.", "DFT can miss strong correlation in the 5f bands of uranium, so the real states at the Fermi level may be quite different.", "r²SCAN can give a metal moments that are too large, or that the real one lacks, and can choose the wrong order."], "caution": "Some of these results are doubtful; see the notes after them.", "values": {"magnetic_order": "antiferromagnetic", "kind_of_order_is_decided_in_this_method": true, "net_moment_μB_per_formula_unit": 0.0, "site_moments_μB": {"U": [2.19, -2.19]}, "with_spin_orbit": {"sizes_of_spin_moments_μB": {"U": 2.04}}, "without_it_on_the_same_k_points": {"sizes_of_spin_moments_μB": {"U": 2.21}}, "list_of_orders": [{"order": "the ground state's order (spins opposed in all of the U–U pairs at 4.34 Å and all at 6.88 Å)", "energy_meV_per_magnetic_atom": -85}, {"order": "spins opposed in half of the U–U pairs at 4.34 Å and all at 6.88 Å", "energy_meV_per_magnetic_atom": -66}, {"order": "spins opposed in all of the U–U pairs at 4.34 Å and none at 6.88 Å", "energy_meV_per_magnetic_atom": -52}, {"order": "spins opposed in half of the U–U pairs at 4.34 Å and none at 6.88 Å", "energy_meV_per_magnetic_atom": -39}, {"order": "parallel spins", "energy_meV_per_magnetic_atom": 0}]}, "structure": {"cell": {"a": 4.319, "c": 6.894}, "sites": [["U", "1a", 0, 0, 0], ["Pd", "1b", 0, 0, 0.5], ["Ga", "1c", 0.5, 0.5, 0], ["Ga", "4i", 0, 0.5, 0.2975]], "relaxed_in": "r²SCAN", "starting_structure": "a calculated one from the Open Quantum Materials Database"}, "ground_state": {"method": "r²SCAN", "program": "dft", "energy_above_hull_meV_per_atom": 0}, "notes_on_the_results": {"notes": ["By their coarse meshes of k-points, the list's energies can be several meV off.", "Spins are opposed in all of the U–U pairs at 4.32 Å and in none at 6.11 Å. The spins form alternating (111) layers, 2.8 Å apart.", "This is the lowest state found from seven collinear starts. The list's distances and energies, per U, are from rougher runs with fewer k-points, on the structure relaxed from parallel spins. With the two compared states relaxed and with the full k-points, this state lies 84 meV per U below parallel spins. The list leaves out further states, from −2.8 up."]}}